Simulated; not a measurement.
{"formula": "Sr2FeNbO6", "space_group": "P2_1/c", "property": "electric field gradients and quadrupole couplings", "method": {"name": "r²SCAN+U (U = 2.5 eV on Fe)", "program": "dft", "known_error": "In our tests on 74 crystals, none a known magnet or with a U, 83 quadrupole couplings lay typically 10% from the measured ones, but small ones can be far off, and in four salts with nearly degenerate d orbitals Fe's Mössbauer splittings were mostly 1.6 to 3 times too large."}, "notes": ["The gradients are for atoms at rest. Vzz is the tensor's principal value of largest size. A coupling is the size of eQVzz/h, for the isotope's tabulated quadrupole moment Q (Stone, IAEA, INDC(NDS)-0833, 2021). A site's number counts its element's sites in the structure's order.", "The gradients are those of the magnetic state, whose order, uneven filling of the orbitals or slight distortion can give a site a gradient or an asymmetry that the structure's symmetry forbids. Where it makes a site's atoms differ, the largest is given. An NQR line leaves out the hyperfine field of that order, which would split it.", "The remaining notes are on the crystal's structure and ground state.", "In our tests on oxides, the gap in r²SCAN with a U missed measured ones by 0.5 eV on average, and was about as often too wide as too narrow.", "r²SCAN+U can choose the wrong magnetic order, or give one to a crystal that really has none."], "structure": {"cell": {"a": 5.633, "b": 5.612, "c": 9.724, "beta": 125.4}, "sites": [["Sr", "4e", 0.2472, 0.0096, 0.7497], ["Fe", "2a", 0, 0, 0], ["Nb", "2d", 0.5, 0, 0.5], ["O", "4e", 0.2128, 0.2334, 0.4747], ["O", "4e", 0.2415, 0.7374, 0.4746], ["O", "4e", 0.3012, 0.0036, 0.2523]], "relaxed_in": "r²SCAN+U (U = 2.5 eV on Fe)", "starting_structure": "a calculated one from the Alexandria database"}, "values": {"sites": {"Sr": {"Vzz_1e21_V_per_m2": -2.8, "asymmetry": 0.21, "isotope": "87Sr", "quadrupole_coupling_size_MHz": 20.7, "highest_NQR_line_MHz": 3.43}, "Fe": {"Vzz_1e21_V_per_m2": 0.3, "asymmetry": 0.43}, "Nb": {"Vzz_1e21_V_per_m2": 0.72, "asymmetry": 0.5, "Vzz_axis": "at 44° to its shortest bond (to O)", "isotope": "93Nb", "quadrupole_coupling_size_MHz": 5.6, "highest_NQR_line_MHz": 0.915}, "O1": {"Vzz_1e21_V_per_m2": 2.19, "asymmetry": 0.24, "isotope": "17O", "quadrupole_coupling_size_MHz": 1.36, "highest_NQR_line_MHz": 0.402}, "O2": {"Vzz_1e21_V_per_m2": 2.23, "asymmetry": 0.25, "isotope": "17O", "quadrupole_coupling_size_MHz": 1.38, "highest_NQR_line_MHz": 0.408}, "O3": {"Vzz_1e21_V_per_m2": 2.25, "asymmetry": 0.41, "isotope": "17O", "quadrupole_coupling_size_MHz": 1.39, "highest_NQR_line_MHz": 0.405}}}, "ground_state": {"method": "r²SCAN+U", "program": "dft", "energy_above_hull_meV_per_atom": 0, "magnetic_order": "antiferromagnetic"}, "notes_on_the_results": {"notes": ["By Löwdin's projections, Nb's d orbitals hold 3.10 electrons, and dxy + dx²−y² − (dxz + dyz)/2 − dz² is 0.00, with z along the axis of Vzz. These counts move charge from anions to cations, so they compare only between sites with like neighbours, and to about 0.03 electron. A positive imbalance makes Vzz more positive, but uneven p orbitals, which aren't counted, often outweigh it."]}, "run_times": {"this_property": ["r²SCAN+U single point with electric field gradients (40 atoms, 80 k-points, spin-polarised): 34 s on 16 vCPUs (AMD EPYC).", "r²SCAN+U single point (40 atoms, 80 k-points, spin-polarised): 67 s on 16 vCPUs (AMD EPYC).", "Together these used 27 vCPU-minutes."]}}